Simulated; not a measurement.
{"formula": "Dy6FeSb2", "space_group": "P-62m", "property": "magnetic moments under pressure", "method": {"name": "r²SCAN+rVV10, from cells of slightly less and more volume with the shape and atoms relaxed, at 0 K", "program": "our DFT code", "known_error": "In our tests of r²SCAN on three strongly magnetic metals, the net moment's fall with pressure was within 12% of the measured one in two of them, but three times too small in YFe₂, and in 29 crystals whose d ln m/d ln V was 1 or more, another meta-GGA found no magnetic order in half, and typically differed by a factor of two in the rest; none of those tests used our PAW files with 4f in the core."}, "notes": ["The values leave out spin–orbit coupling.", "The remaining notes are on the crystal's structure and ground state.", "Dy is calculated as trivalent, with its 4f electrons held in the core, so their moment and levels are left out. Its PAW file is pslibrary's, regenerated with an added f projector that was set by agreement with VASP.", "r²SCAN puts the magnetic metals Cr, Fe and Co too low in energy beside many of their compounds, so one that has been made can seem unstable, most of all where that element is among its competing phases.", "The ground state's values with spin–orbit coupling are our DFT code's without it, plus the changes that VASP finds in r²SCAN, since our DFT code can't add it with our PAW files that hold 4f electrons in the core.", "r²SCAN+rVV10 can give a metal moments that are too large, or that the real one lacks, and can choose the wrong order."], "caution": "Some of these results are doubtful; see the notes after them.", "structure": {"cell": {"a": 8.176, "c": 4.123}, "sites": [["Dy", "3f", 0.4035, 0, 0], ["Dy", "3g", 0.7623, 0, 0.5], ["Fe", "1a", 0, 0, 0], ["Sb", "2d", "1/3", "2/3", 0.5]], "relaxed_in": "r²SCAN+rVV10", "starting_structure": "a measured one from the Crystallography Open Database"}, "values": {"log_moment_slope_with_log_volume": null, "hydrostatic_bulk_modulus_GPa": 64.8}, "ground_state": {"method": "r²SCAN+rVV10", "program": "our DFT code", "energy_above_hull_meV_per_atom": 20, "magnetic_order_without_4f_moments": "ferrimagnetic", "kind_of_order_is_decided_in_this_method": false}, "notes_on_the_results": {"notes": ["With 2% less and more volume (steps of 0.02 in ln V), and the shape and atoms relaxed, in the same magnetic order, the pressure changes by +1.34 and −1.25 GPa, which is a bulk modulus of 64.8 GPa. Each 1% of volume changes a by 0.28% and c by 0.43%.", "Its elastic constants didn't settle whether the structure is mechanically stable, and these results are for it with its symmetry kept.", "The remaining notes are on the crystal's structure and ground state.", "The magnetic order is undecided, since the lowest states are too close to rank with confidence.", "Its lanthanide's own metal may have a lower magnetic order or stacking than we have counted, which could raise the energy above the hull slightly."]}, "run_times": {"this_property": ["Our DFT code, r²SCAN+rVV10 relaxation in a fixed cell, 5 runs (9 atoms, 432 k-points, spin-polarised): from 43 s (2 steps) to 73 s (3 steps) on 16 vCPUs (AMD EPYC), summing to 5.0 min."]}}